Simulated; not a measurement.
{"formula": "RhPd14Pt", "space_group": "Amm2", "property": "magnetic ground state among collinear orders", "method": {"name": "r²SCAN", "program": "dft", "known_error": "On metals with no moment on V to Ni or in an f shell in our tests, it told rightly whether a magnet has a net moment or is an antiferromagnet in 4 of 7, gave moments to 7 of 18 that have no magnetic order, and made weak magnets' moments several times too large. Its competing phases and elements may have used any of our builds. Put on one zero, their energies agreed within 0.13 meV per atom in nine of ten, but about one magnetic run in fifty ended in another state."}, "notes": ["The moments are spins alone, and a site's is that within a sphere whose radius is about 0.4 of its atom's shortest bond.", "A label such as Pd1 counts that element's sites, in the structure's order.", "The values with spin–orbit coupling rest on a further run, with no atom moved and the spins started along c. All the others leave it out.", "The magnetic orders were compared without spin–orbit coupling, which is strong on Rh, and can change which is lowest.", "r²SCAN can give a metal moments that are too large, or that the real one lacks, and can choose the wrong order."], "caution": "Some of these results are doubtful; see the notes after them.", "structure": {"cell": {"a": 9.069, "b": 5.52, "c": 9.569}, "sites": [["Rh", "2a", 0, 0, 0], ["Pd", "2b", 0.5, 0, 0.1671], ["Pd", "2b", 0.5, 0, 0.6671], ["Pd", "4c", 0.249, 0, 0.8347], ["Pd", "4c", 0.2508, 0, 0.3339], ["Pd", "4d", 0, 0.25, 0.2506], ["Pd", "4e", 0.5, 0.2499, 0.9173], ["Pd", "8f", 0.2475, 0.249, 0.0833], ["Pt", "2a", 0, 0, 0.5]], "relaxed_in": "r²SCAN", "starting_structure": "a calculated one from the Alexandria database"}, "values": {"magnetic_order": "ferromagnetic", "kind_of_order_is_decided_in_this_method": true, "net_moment_μB_per_formula_unit": 7.98, "magnetisation_T": 0.39, "site_moments_μB": {"Rh": 1.4, "Pd1": 0.44, "Pd2": 0.41, "Pd3": 0.47, "Pd4": 0.44, "Pd5": 0.47, "Pd6": 0.45, "Pd7": 0.46, "Pt": 0.58}, "spin_polarisation_at_fermi_level_percent": -70, "with_spin_orbit": {"sizes_of_spin_moments_μB": {"Rh": 1.32, "Pd": 0.42, "Pt": 0.49}, "net_spin_moment_μB_per_formula_unit": 7.36}, "without_it_on_the_same_k_points": {"sizes_of_spin_moments_μB": {"Rh": 1.38, "Pd": 0.45, "Pt": 0.56}, "net_spin_moment_μB_per_formula_unit": 7.83}, "list_of_orders": [{"order": "parallel spins", "energy_meV_per_magnetic_atom": 0}, {"order": "spins opposed in none of the Pt–Rh pairs at 4.78 Å, none of the Rh–Rh pairs at 5.52 Å and all at 9.08 Å", "energy_meV_per_magnetic_atom": 161}, {"order": "spins opposed in 2/3 of the Rh–Rh pairs at 5.52 Å and none at 9.08 Å (0.1 μB on Pt)", "energy_meV_per_magnetic_atom": 245}]}, "ground_state": {"method": "r²SCAN", "program": "dft", "energy_above_hull_meV_per_atom": 26}, "notes_on_the_results": {"notes": ["By their coarse meshes of k-points, the list's energies can be several meV off.", "The polarisation is averaged over about 0.1 eV, and is negative since it favours the minority spin.", "This is the lowest state found from 15 collinear starts. The list's distances and energies, per Rh, are from rougher runs with fewer k-points, on the structure relaxed from parallel spins. With the full k-points, and relaxed only where that promised a gain, the best other state lies 167 meV per Rh higher. Most of the moment lies outside the spheres of the atoms that count as magnetic, so these energies aren't couplings between those atoms' spins. The list leaves out further states, from +255 up."]}}